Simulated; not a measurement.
{"formula": "Sc4AsP3", "space_group": "Cmmm", "property": "Bader charges", "method": {"name": "r²SCAN, with Bader's analysis of the density", "program": "our DFT code", "known_error": "In our tests on over 100 crystals, our DFT code's and VASP's mean charges of an element differed by 0.01 e in the median, and by about 0.3 e at most, in perchlorates, where our DFT code's match a calculation with all the electrons."}, "notes": ["A Bader charge is not an oxidation state: in a salt it's usually smaller, and in an alloy it also counts how the atoms share the space.", "Our own script averages the atoms' charges, and gives any maximum of the density on a bond between two like atoms of a non-metal or metalloid to those atoms.", "Electrons between the atoms, as in an electride, count as an atom's unless the density has a maximum there."], "structure": {"cell": {"a": 7.58, "b": 10.716, "c": 3.787}, "sites": [["Sc", "4g", 0.2451, 0, 0], ["Sc", "4j", 0, 0.2476, 0.5], ["As", "2c", 0.5, 0, 0.5], ["P", "2d", 0, 0, 0.5], ["P", "4e", 0.25, 0.25, 0]], "relaxed_in": "r²SCAN", "starting_structure": "a calculated one from the Alexandria database"}, "values": {"mean_charges_e": {"Sc": 1.7, "As": -1.63, "P": -1.73}, "mean_basin_volumes_Å3": {"Sc": 10.7, "As": 28.6, "P": 27.5}}, "ground_state": {"method": "r²SCAN", "program": "our DFT code", "energy_above_hull_meV_per_atom": 4, "magnetic_order": "none"}, "run_times": {"this_property": ["Our DFT code, r²SCAN single point with Bader charges (8 atoms, 600 k-points): 26 s on 4 vCPUs (AMD EPYC)."]}}